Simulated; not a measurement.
{"formula": "InAlSb2", "space_group": "I-42d", "property": "point defect", "of": {"defect": "C on Sb's site"}, "method": {"name": "HSE06 supercell at one k-point, with the atoms held where r²SCAN+rVV10 left them after a search in PBEsol, and corrected for its size", "program": "VASP 6.6.1, with our DFT code for the band gap and the permittivities, and pydefect 0.10.1 for the correction", "known_error": "Only two deep acceptors' levels were checked, which were 0.06 and 0.13 eV deeper than measured."}, "notes": ["Charges from +1 to −1 were calculated, in a supercell of 48 atoms whose images lie 11.8 Å apart. There, at one mean-value k-point, away from Γ, VASP relaxed eight defect structures with PBEsol, and then, with r²SCAN+rVV10, the best at each charge that the defect held. A relaxation stops, often at its first step in the second functional, once it is predicted to gain under 4 meV more in the first or 8 meV in the second, and that gain is counted. One that runs out of steps may have up to 50 meV left. The size correction (after Kumagai and Oba) uses a static permittivity of 13.6 to 13.8 by axis.", "Only the nearest neighbours are listed, so longer bonds may be left out.", "A shallow level's depth isn't the hybrid's own, since the model takes its mass and permittivity from the study in r²SCAN.", "The remaining notes are on the crystal's structure and ground state.", "Without spin–orbit coupling, a narrow gap in r²SCAN+rVV10 of a compound of Sb, Te, Hg or Tl can be too wide as well as too narrow.", "With spin–orbit coupling a gap in r²SCAN+rVV10 is usually too narrow, so it needn't be nearer the real one than the gap without."], "caution": "Some of these results are doubtful; see the notes after them.", "structure": {"cell": {"a": 6.335, "c": 12.634}, "sites": [["In", "4a", 0, 0, 0], ["Al", "4b", 0, 0, 0.5], ["Sb", "8d", 0.271, 0.25, 0.125]], "relaxed_in": "r²SCAN+rVV10", "starting_structure": "a calculated one from the Alexandria database"}, "values": {"host_band_gap_eV": 1.33, "stable_charges": [0, -1], "transition_levels": [{"charges": "0/-1", "above_valence_band_eV": 0.03, "below_conduction_band_eV": 1.3, "kind": "shallow acceptor"}]}, "ground_state": {"method": "r²SCAN+rVV10", "program": "our DFT code", "energy_above_hull_meV_per_atom": 0, "magnetic_order": "none"}, "notes_on_the_results": {"notes": ["VASP then ran HSE06 on two of the defect's structures and on the perfect cell, with the atoms held. Those are the states that were stable in r²SCAN or might become so, and the hybrid hasn't tested any other charge. The valence-band top is the perfect cell's highest level, moved by r²SCAN's step from its k-point to the true top, and the gap of 1.3 eV is HSE06's by our DFT code. These values leave out spin–orbit coupling, which narrows the ground state's gap by 0.20 eV.", "As the Fermi level rises through the gap, the defect's charge goes from 0 to −1. (0/−1) is shallow: no deeper state of its hole was found, and a hydrogen-like model with a calculated band mass of 0.36 free-electron masses binds it by roughly 0.026 eV. No positive state was found to be stable in the gap.", "Counting from the valence-band top, the study from r²SCAN+rVV10's energies, in the same gap, has (0/−1) shallow, about 0.026 eV from the valence-band top by a hydrogen-like model.", "At a charge of −1, it has 2 Al at 2.01 Å and 2 In at 2.31 Å, where Sb had 2 Al at 2.67 Å and 2 In at 2.82 Å.", "In HSE06 some of the charge is in a band at a charge of 0, so that state is left out.", "These further numbers aren't settled. A state at a charge of 0 isn't counted, since some of the charge is in a band. If it is counted, then by HSE06's own states, at 0 and −1, (0/−1) lies 0.11 eV above the valence-band top. The energy of so spread a hole depends on the cell. At its one k-point, the perfect crystal's highest filled level lies 0.17 eV below the valence-band top, and the hole gains up to 0.09 eV by exchange with itself."]}, "run_times": {"this_property": ["Our DFT code, r²SCAN single point, 2 runs (8 atoms): 6 s (36 k-points) and 11 s (147 k-points) on 4 vCPUs (AMD EPYC).", "Our DFT code, r²SCAN single point with band energies, 3 runs (8 atoms): from 6 s (36 k-points, bands at 7 k-points) to 11 s (36 k-points, bands at 39 k-points) on 4 vCPUs (AMD EPYC), summing to 26 s.", "Our DFT code, HSE06 single point with band energies (8 atoms, 75 k-points, bands at 2 k-points): 57 s on 16 vCPUs (AMD EPYC).", "Our DFT code, r²SCAN DFPT Γ-point phonons, permittivity and Born charges with their ground state (8 atoms, 5×5×5 k-mesh, further k-points of its own for the field's response): 41 s on 16 vCPUs (AMD EPYC).", "pydefect, finite-size charge corrections, 8 runs: 2 to 3 s each on 4 vCPUs (AMD EPYC), summing to 18 s.", "Its runs, timed or not, include those on the perfect crystal, and the semilocal search for the defect's structures."]}}